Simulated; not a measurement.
{"formula": "BaSrAu2", "space_group": "Amm2", "property": "electric field gradients and quadrupole couplings", "method": {"name": "r²SCAN", "program": "dft", "known_error": "These runs use's own PAW data, which differ from the ground state's."}, "notes": ["The gradients are for atoms at rest. Vzz is the tensor's principal value of largest size. A coupling is the size of eQVzz/h, for the isotope's tabulated quadrupole moment Q (Stone, IAEA, INDC(NDS)-0833, 2021). A site's number counts its element's sites in the structure's order.", "Spin–orbit coupling is left out, which can move the gradients at and beside Au. In our tests it moved some heavy elements' by next to nothing, and Bi's in Bi₂Se₃ by over half."], "caution": "Some of these results are doubtful; see the notes after them.", "values": {"sites": {"Ba": {"Vzz_1e21_V_per_m2": -1.4, "asymmetry": 0.67, "isotope": "137Ba", "quadrupole_coupling_size_MHz": 7.99, "highest_NQR_line_MHz": 4.28}, "Sr": {"Vzz_1e21_V_per_m2": 1.98, "asymmetry": 0.25, "isotope": "87Sr", "quadrupole_coupling_size_MHz": 14.6, "highest_NQR_line_MHz": 2.43}, "Au1": {"Vzz_1e21_V_per_m2": -12.5, "asymmetry": 0.14, "Vzz_axis": "along a", "isotope": "197Au", "quadrupole_coupling_size_MHz": 165, "highest_NQR_line_MHz": 82.9}, "Au2": {"Vzz_1e21_V_per_m2": 15.9, "asymmetry": 0.6, "Vzz_axis": "along b", "isotope": "197Au", "quadrupole_coupling_size_MHz": 210, "highest_NQR_line_MHz": 111}}}, "structure": {"cell": {"a": 4.838, "b": 4.394, "c": 11.904}, "sites": [["Ba", "2a", 0, 0, 0], ["Sr", "2b", 0.5, 0, 0.2736], ["Au", "2a", 0, 0, 0.7182], ["Au", "2b", 0.5, 0, 0.5635]], "relaxed_in": "r²SCAN", "starting_structure": "a calculated one from the Alexandria database"}, "ground_state": {"method": "r²SCAN", "program": "dft", "energy_above_hull_meV_per_atom": 13, "magnetic_order": "none"}, "notes_on_the_results": {"notes": ["By Löwdin's projections in the DFT code, Au1's d orbitals hold 9.72 electrons, and dxy + dx²−y² − (dxz + dyz)/2 − dz² is 0.00, with z along the axis of Vzz; Au2's d orbitals hold 9.71 electrons, and dxy + dx²−y² − (dxz + dyz)/2 − dz² is 0.00, with z along the axis of Vzz. These counts move charge from anions to cations, so they compare only between sites with like neighbours, and to about 0.03 electron. A positive imbalance makes Vzz more positive, but uneven p orbitals, which aren't counted, often outweigh it.", "The gradient at Au1 and Au2 is less sure than the known error says. Those of linear gold(I) were 11 to 38% too small, and those of square-planar gold(III) up to 1.9 mm/s off, most of all where the measured one is near zero.", "At Ba and Sr, a coarser mesh of k-points may change the gradient by up to a quarter, or by 0.04 × 10²¹ V/m² where it is small."]}, "run_times": {"this_property": ["r²SCAN single point with electric field gradients (4 atoms, 8,400 k-points): 3.9 min on 4 vCPUs (Intel Xeon).", "r²SCAN single point with electric field gradients on a coarser k-mesh as a check (4 atoms, 3,234 k-points): 2.7 min on 4 vCPUs (Intel Xeon).", "r²SCAN single point (4 atoms, 1,600 k-points): 50 s on 4 vCPUs (AMD EPYC).", "Together these used 29 vCPU-minutes."]}}